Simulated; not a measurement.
{"formula": "K14Fe4O13", "space_group": "P2_1/c", "property": "band gap and magnetic moments under pressure", "method": {"name": "r²SCAN+U (U = 2.5 eV on Fe), from cells of slightly less and more volume with the shape and atoms relaxed, at 0 K", "program": "dft", "known_error": "In our tests of r²SCAN on nine mostly stiff crystals without moments, the gap's dE/d ln V was on average 1.0 eV from the measured one and its dE/dP 7 meV per GPa, though a soft crystal's error per GPa can be many times that, and those tests say nothing of a magnet's slopes."}, "notes": ["The remaining notes are on the crystal's structure and ground state.", "In our tests on oxides, the gap in r²SCAN with a U missed measured ones by 0.5 eV on average, and was about as often too wide as too narrow.", "r²SCAN+U can choose the wrong magnetic order, or give one to a crystal that really has none."], "values": {"gap_slope_with_pressure_meV_per_GPa": 76.8, "gap_slope_with_log_volume_eV": -3.49, "least_direct_gap_slope_with_log_volume_eV": -3.5, "log_moment_slope_with_log_volume": 0.06, "hydrostatic_bulk_modulus_GPa": 45.4}, "structure": {"cell": {"a": 6.672, "b": 29.549, "c": 6.683, "beta": 119.08}, "sites": [["K", "4e", 0.2183, 0.114, 0.4572], ["K", "4e", 0.2218, 0.7192, 0.945], ["K", "4e", 0.2241, 0.229, 0.4425], ["K", "4e", 0.229, 0.001, 0.4582], ["K", "4e", 0.2388, 0.6117, 0.9556], ["K", "4e", 0.3534, 0.0504, 0.0034], ["K", "4e", 0.3696, 0.6513, 0.5018], ["Fe", "4e", 0.1492, 0.1636, 0.0016], ["Fe", "4e", 0.1552, 0.5544, 0.4994], ["O", "2a", 0, 0, 0], ["O", "4e", 0.0271, 0.1037, 0.9982], ["O", "4e", 0.0611, 0.7063, 0.4985], ["O", "4e", 0.1708, 0.1718, 0.7326], ["O", "4e", 0.1748, 0.5566, 0.2301], ["O", "4e", 0.4324, 0.1696, 0.2718], ["O", "4e", 0.4408, 0.5567, 0.7659]], "relaxed_in": "r²SCAN+U (U = 2.5 eV on Fe)", "starting_structure": "a measured one from the Crystallography Open Database"}, "ground_state": {"method": "r²SCAN+U", "program": "dft", "energy_above_hull_meV_per_atom": 0, "band_gap_eV": 2.5, "magnetic_order": "antiferromagnetic"}, "notes_on_the_results": {"notes": ["With 2% less and more volume (steps of 0.02 in ln V), and the shape and atoms relaxed, in the same magnetic order, the pressure changes by +0.95 and −0.87 GPa, which is a bulk modulus of 45.4 GPa. Each 1% of volume changes a by 0.34%, b by 0.30% and c by 0.38%, and the angles too.", "The r²SCAN+U gap changes by +70 meV when squeezed and by −69 meV when stretched, so dE/d ln V is −3.49 eV and dE/dP is 76.8 meV per GPa.", "The gap stays direct, so the least direct gap has nearly the same slope.", "The integral of the spin density's size, which is 0.62 μB per atom, changes by −0.12% when squeezed and by +0.11% when stretched, so d ln m/d ln V is 0.06."]}, "run_times": {"this_property": ["r²SCAN+U relaxation in a fixed cell, 7 runs (124 atoms, 20 k-points, spin-polarised): from 8.9 min (2 steps) to 22 min (5 steps) on 16 vCPUs (Intel Xeon), summing to 1.7 h.", "r²SCAN+U single point with band energies, 3 runs (124 atoms, 20 k-points, bands at 28 k-points, spin-polarised): 9.4 to 13 min each on 16 vCPUs (Intel Xeon), summing to 33 min.", "Together these used 36 vCPU-hours."]}}